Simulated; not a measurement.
{"formula": "CaCuAuSi2", "space_group": "I-4m2", "property": "plasma frequency and Fermi velocity", "method": {"name": "r²SCAN", "program": "The DFT code and BoltzTraP2 26.3.1", "known_error": "In our tests on 28 metals, its plasma frequencies missed the measured ones by 13% in the median and were mostly too high, most of all in the magnets Fe and FeSn, at 1.7 and 2.6 times the measured."}, "notes": ["BoltzTraP2 interpolated the bands from 210 irreducible k-points. The sums over the Fermi surface are at 300 K, without spin–orbit coupling. The plasma frequency is Drude's, unscreened. All electrons are taken to have one mean free path λ, which isn't calculated. Correlations that make electrons heavier are left out."], "values": {"plasma_frequency_eV": 5.6, "rms_fermi_velocity_1e5_m_per_s": 9.08, "resistivity_times_mean_free_path_1e-16_ohm_m2": 14.5, "lowest_plasma_frequency_eV": 5.36, "highest_plasma_frequency_eV": 6.05, "resistivity_times_mean_free_path_along_best_axis_1e-16_ohm_m2": 12.5, "resistivity_times_mean_free_path_along_worst_axis_1e-16_ohm_m2": 15.8}, "structure": {"cell": {"a": 4.159, "c": 10.086}, "sites": [["Ca", "2a", 0, 0, 0], ["Cu", "2c", 0, 0.5, 0.25], ["Au", "2d", 0, 0.5, 0.75], ["Si", "4e", 0, 0, 0.3846]], "relaxed_in": "r²SCAN", "starting_structure": "a calculated one from the Open Quantum Materials Database"}, "ground_state": {"method": "r²SCAN", "program": "dft", "energy_above_hull_meV_per_atom": 1, "magnetic_order": "none"}, "notes_on_the_results": {"notes": ["The plasma frequency is 5.36 eV in the ab plane and 6.05 along c, with a root mean square of 5.60. On their own k-mesh, these sums have 0.25 states per eV and atom at the Fermi level.", "The resistivity times λ is 15.8 × 10⁻¹⁶ Ω m² in the ab plane and 12.5 along c, with a harmonic mean of 14.5."]}, "run_times": {"this_property": ["r²SCAN single point with band energies, 3 runs (5 atoms, 512 k-points): from 15 s (bands at 89 k-points) to 30 s (bands at 320 k-points) on 4 vCPUs (AMD EPYC), summing to 67 s.", "BoltzTraP2, band interpolation and Boltzmann transport, 2 runs (5 atoms, 3 bands): 8 s (89 irreducible k-points) and 8 s (210 irreducible k-points) on 4 vCPUs (AMD EPYC).", "Together these used 5.5 vCPU-minutes."]}}